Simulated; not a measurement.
{"formula": "LaYRu4", "space_group": "R3m", "property": "magnetocrystalline anisotropy and orbital moments", "method": {"name": "r²SCAN with spin–orbit coupling, in the projected form, by second variation, summed by tetrahedra, without the spins' canting", "program": "dft", "known_error": "On 20 ferromagnetic metals in our tests, given their measured structures and orders, it had the measured easy direction for 16 and the anisotropy constant within a factor of two for 10, but another order can reverse its sign. r²SCAN has no unique form for spins that can tilt. On 60 random magnets with small cells, in the DFT code but with smearing, older PAW data and coarser k-meshes, the spin–orbit part in its multicollinear form, which we trust less, differed from the projected form's by a median of 21%, and had the other sign for 6."}, "caution": "The crystal's structure or ground state is in some doubt; see the notes after the results.", "values": {"anisotropy_constant_MJ_per_m3": 0.59, "anisotropy_energy_meV_per_magnetic_atom": 0.14, "easy_axis": "c", "direction_is_clear_of_the_k_point_error": true, "orbital_moments_μB": {"spins along c": {"Y": -0.002, "Ru2": 0.024, "Ru1": 0.007}, "spins along a": {"Y": 0.001, "Ru2": 0.024, "Ru1": 0.003}}}, "structure": {"cell": {"a": 5.398, "c": 13.108}, "sites": [["La", "3a", 0, 0, 0], ["Y", "3a", 0, 0, 0.2511], ["Ru", "3a", 0, 0, 0.638], ["Ru", "9b", 0.1611, 0.8389, 0.4612]], "relaxed_in": "r²SCAN", "starting_structure": "a calculated one from the Alexandria database"}, "ground_state": {"method": "r²SCAN", "program": "dft", "energy_above_hull_meV_per_atom": 77, "magnetic_order": "antiferromagnetic", "kind_of_order_is_decided_in_this_method": false}, "notes_on_the_results": {"notes": ["In the calculated order, spins are parallel out to 2.79 Å, and opposed in all of the Ru2–Ru2 pairs at 4.64 Å and in none at 4.68 Å. An element's sites are numbered as they come in the structure. The real crystal's pattern can be another.", "Spin–orbit coupling is added to the collinear state by second variation. In r²SCAN the spin moments within atomic spheres are Ru2 ±0.26, Ru1 ±0.06 μB.", "The easy axis is c. Spins at right angles to it, along a, cost 0.136 meV per magnetic atom more, so K = 0.59 MJ/m³, to within about 0.06 from the k-points and how they are summed.", "In meV per magnetic atom, the energy along a less that along c is made of +0.164 from spin–orbit coupling in second variation with smearing, −0.028 from removing the smearing and −0.001 from the dipolar fields between the atoms (without a sample's shape). Half the change in each element's spin–orbit energy is La +0.012, Y +0.002, Ru +0.137. That splits what two elements cause together equally between them, and would add up to the first part if second order were exact.", "Orbital moments are means over a site's atoms, projected on orthogonalised (Löwdin) atomic orbitals, in second variation, and positive where parallel to the atom's spin.", "The dipolar part is summed over the spin density of the run without spin–orbit coupling. It leaves out each atom's field on itself, taking an atom to be all the points that lie nearest to it.", "In its projected form, r²SCAN sees the spin density only along the direction that is being tested, so a tilt of the spins away from that direction has no exchange field. Symmetry lets the spins cant when they lie along some of these directions. The projected form leaves out the energy of that canting, which can exceed the whole anisotropy, and reverse its sign.", "The finest k-mesh has 5,292 points. The directions' energies are summed on it by tetrahedra, which have no smearing but converge more slowly with the k-mesh. The density, the spin and orbital moments and the elements' shares have a Gaussian smearing of 0.1 eV. The PAW data and the cutoff, of 495 eV, are the defaults of the DFT code.", "The anisotropy is for 0 K, and includes the dipolar energy. We haven't tested the orbital moments against measurements. The anisotropy belongs to the distorted crystal, and can be quite different in space group F-43m, with which the relaxation began.", "The remaining notes are on the crystal's structure and ground state.", "The crystal's relaxation began in space group F-43m with 6 atoms in the primitive cell, and didn't keep that symmetry.", "The magnetic order is undecided, since the lowest states are too close to rank with confidence. DFT often gives a metal weak moments that the real one lacks, so this one's may not be real."]}, "run_times": {"this_property": ["r²SCAN single point (12 atoms, 196 k-points, spin-polarised): 71 s on 4 vCPUs (Intel Xeon).", "NumPy and SciPy, dipolar sum over the spin density: 8 s on 4 vCPUs (Intel Xeon).", "r²SCAN single point with force-theorem magnetic anisotropy, continued from the converged state, 2 runs (12 atoms, 196 k-points, spin-polarised): 16 min (1,568-point k-mesh for the non-self-consistent bands) and 37 min (5,292-point k-mesh for the non-self-consistent bands) on 4 vCPUs (Intel Xeon).", "Together these used 3.6 vCPU-hours."]}}